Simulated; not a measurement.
{"formula": "LiPuIr", "space_group": "P4/nmm", "property": "electric field gradients and quadrupole couplings", "method": {"name": "r²SCAN", "program": "dft", "known_error": "These runs use the DFT code's usual PAW data, as the ground state did."}, "notes": ["The gradients are for atoms at rest. Vzz is the tensor's principal value of largest size. A coupling is the size of eQVzz/h, for the isotope's tabulated quadrupole moment Q (Stone, IAEA, INDC(NDS)-0833, 2021).", "Spin–orbit coupling is left out, which can move the gradients at and beside Pu and Ir. In our tests it moved some heavy elements' by next to nothing, and Bi's in Bi₂Se₃ by over half.", "The remaining notes are on the crystal's structure and ground state.", "A partly filled 5f shell has several states in r²SCAN, and a calculation can end in one that is up to 0.1 eV per atom above the lowest, with another gap and another ranking of the magnetic orders. In our tests, r²SCAN's volumes for metals with moments on plutonium ran from 6% too small to 10% too large.", "The ground state's moments on plutonium are the spins alone, without the orbital moments that spin–orbit coupling brings. The real moments on plutonium, and their order, may be quite different, and in many such metals they vanish.", "DFT can miss strong correlation in the 5f bands of plutonium, so the real states at the Fermi level may be quite different.", "r²SCAN can give a metal moments that are too large, or that the real one lacks, and can choose the wrong order."], "caution": "Some of these results are doubtful; see the notes after them.", "values": {"sites": {"Li": {"Vzz_1e21_V_per_m2": -0.04}, "Pu": {"Vzz_1e21_V_per_m2": null}, "Ir": {"Vzz_1e21_V_per_m2": -25.2, "asymmetry": 0.09, "Vzz_axis": "along c (towards a neighbouring Pu)", "isotope": "191Ir", "quadrupole_coupling_size_MHz": 498, "highest_NQR_line_MHz": 249}}}, "structure": {"origin_choice": 2, "cell": {"a": 3.892, "c": 7.567}, "sites": [["Li", "2a", 0.75, 0.25, 0], ["Pu", "2c", 0.25, 0.25, 0.3367], ["Ir", "2c", 0.25, 0.25, 0.7287]], "relaxed_in": "r²SCAN", "starting_structure": "a calculated one from the Alexandria database"}, "ground_state": {"method": "r²SCAN", "program": "dft", "energy_above_hull_meV_per_atom": 0, "magnetic_order": "antiferromagnetic"}, "notes_on_the_results": {"notes": ["In 10²¹ V/m², Vzz comes out as +7.92 (asymmetry 0.65) at Pu. That isn't given as a value, since the f shell may be partly filled, and this calculation can't be relied on for which of its orbitals are filled.", "By Löwdin's projections in the DFT code, Ir's d orbitals hold 8.07 electrons, and dxy + dx²−y² − (dxz + dyz)/2 − dz² is −0.09, with z along the axis of Vzz. These counts move charge from anions to cations, so they compare only between sites with like neighbours, and to about 0.03 electron. A positive imbalance makes Vzz more positive, but uneven p orbitals, which aren't counted, often outweigh it.", "The gradient at Ir is less sure than the known error says.", "At Li, a coarser mesh of k-points may change the gradient by up to a quarter, or by 0.04 × 10²¹ V/m² where it is small.", "At Li the asymmetry comes out as 0.15, and 7Li's coupling and highest NQR line as 0.038 and 0.019 MHz. Only Vzz is given as a value, and it shows only that the gradient is near zero, since in a metal so small a one may be mostly the k-mesh's noise.", "The gradients are those of the magnetic state, whose order, uneven filling of the orbitals or slight distortion can give a site a gradient or an asymmetry that the structure's symmetry forbids. Where it makes a site's atoms differ, the largest is given. Vzz runs from −25.2 to −20.2 at Ir and from −4.29 to +7.92 at Pu. An NQR line leaves out the hyperfine field of that order, which would split it.", "The remaining notes are on the crystal's structure and ground state.", "A distortion to a lower symmetry strains the crystal by up to 0.5% and shifts atoms by up to 0.08 Å, which is averaged out in the structure that is given."]}, "run_times": {"this_property": ["r²SCAN single point with electric field gradients (12 atoms, 768 k-points, spin-polarised): 2.8 min on 16 vCPUs (Intel Xeon).", "r²SCAN single point with electric field gradients on a coarser k-mesh as a check (12 atoms, 392 k-points, spin-polarised): 8.4 min on 4 vCPUs (Intel Xeon).", "r²SCAN single point (12 atoms, 392 k-points, spin-polarised): 96 s on 16 vCPUs (AMD EPYC).", "Together these used 1.7 vCPU-hours."]}}